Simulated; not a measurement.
{"formula": "YRhSn2", "space_group": "Cmcm", "property": "Mössbauer parameters", "of": {"nucleus": "119Sn"}, "method": {"name": "r²SCAN", "program": "dft", "known_error": "In our tests its isomer shifts missed 27 measured ones by 0.12 mm/s on average, and its splittings were typically a quarter off, and too large for tin(II)."}, "notes": ["The parameters are for atoms at rest. Velocities are for the γ ray of 23.87 keV. The splitting has the sign of eQVzz, for the excited level's tabulated quadrupole moment Q of −132 mb (Stone, IAEA, INDC(NDS)-0833, 2021).", "The isomer shift is against CaSnO₃ or SnO₂, from the density at the nucleus by a straight line that is fitted to the measured shifts of 27 sites. How well it ranks similar crystals hasn't been tested.", "Spin–orbit coupling is left out, which can move the gradients at and beside Sn. In our tests it moved some heavy elements' by next to nothing, and Bi's in Bi₂Se₃ by over half."], "structure": {"cell": {"a": 4.399, "b": 10.888, "c": 7.269}, "sites": [["Y", "4c", 0, 0.0714, 0.25], ["Rh", "4c", 0, 0.8006, 0.25], ["Sn", "8f", 0, 0.3592, 0.0421]], "relaxed_in": "r²SCAN", "starting_structure": "a calculated one from the Alexandria database"}, "values": {"sites": {"Sn": {"isomer_shift_mm_per_s": 1.81, "quadrupole_splitting_mm_per_s": -1.26, "Vzz_1e21_V_per_m2": 14.5, "asymmetry": 0.57, "Vzz_axis": "along b"}}}, "ground_state": {"method": "r²SCAN", "program": "dft", "energy_above_hull_meV_per_atom": 5, "magnetic_order": "none"}, "notes_on_the_results": {"notes": ["By Löwdin's projections, Sn's valence shell holds 1.35 s and 2.80 p electrons, of which the p orbital along the axis of Vzz holds 0.83 electrons, and the two across it 0.99 each on average. These counts move charge from anions to cations, so they compare only between sites with like neighbours, and to about 0.03 electron. In our tests an imbalance of under 0.2 electron followed the gradient poorly. In a few test crystals an s electron was worth about +3.6 mm/s of shift, and a p electron −0.4."]}, "run_times": {"this_property": ["r²SCAN single point with electric field gradients, 2 runs (8 atoms): 13 s (1,080 k-points) and 21 s (2,240 k-points) on 16 vCPUs (AMD EPYC).", "r²SCAN single point (8 atoms, 540 k-points): 33 s on 4 vCPUs (AMD EPYC).", "Together these used 11 vCPU-minutes."]}}